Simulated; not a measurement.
{"formula": "Ta2TeO8", "space_group": "C2/m", "property": "Bader charges", "method": {"name": "r²SCAN, with Bader's analysis of the density", "program": "our DFT code", "known_error": "In our tests on over 100 crystals, our DFT code's and VASP's mean charges of an element differed by 0.01 e in the median, and by about 0.3 e at most, in perchlorates, where our DFT code's match a calculation with all the electrons."}, "notes": ["Sites are numbered by element in the order of the structure's list, and are given only where an element's atoms differ by 0.05 e or more.", "A Bader charge is not an oxidation state: in a salt it's usually smaller, and in an alloy it also counts how the atoms share the space.", "Our own script averages the atoms' charges, and gives any maximum of the density on a bond between two like atoms of a non-metal or metalloid to those atoms.", "The values leave out spin–orbit coupling.", "The remaining notes are on the crystal's structure and ground state.", "In a wide-gap oxide of Ti, V, Nb, Ta, Mo or W, the gap in r²SCAN is typically 0 to 15% below the measured edge of absorption, by our tests."], "structure": {"cell": {"a": 9.013, "b": 5.948, "c": 6.059, "beta": 98.52}, "sites": [["Ta", "4i", 0.3807, 0, 0.2969], ["Te", "2a", 0, 0, 0], ["O", "4i", 0.1634, 0, 0.2338], ["O", "4i", 0.3911, 0, 0.6044], ["O", "8j", 0.0985, 0.2249, 0.8501]], "relaxed_in": "r²SCAN", "starting_structure": "a calculated one from the Alexandria database"}, "values": {"mean_charges_e": {"Ta": 2.99, "Te": 3.65, "O": -1.2}, "charges_of_unlike_sites_e": {"O1": -1.21, "O2": -1.16, "O3": -1.22}, "mean_basin_volumes_Å3": {"Ta": 10.7, "Te": 8.0, "O": 16.2}}, "ground_state": {"method": "r²SCAN", "program": "our DFT code", "energy_above_hull_meV_per_atom": 89, "magnetic_order": "none"}, "run_times": {"this_property": ["Our DFT code, r²SCAN single point with Bader charges (11 atoms, 245 k-points): 22 s on 4 vCPUs (AMD EPYC)."]}}